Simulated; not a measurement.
{"formula": "NiGa2Se4", "space_group": "P1", "property": "effective masses", "method": {"name": "r²SCAN without spin–orbit coupling or phonons, as the bare bands' conductivity masses, averaged over each edge's carriers at 300 K", "program": "The DFT code and BoltzTraP2 26.3.1"}, "notes": ["A carrier's mass is the harmonic mean over directions.", "The distance to the next band is the least at one k-point, among the states within 0.1 eV of the edge.", "The moments are held in their order, which a real crystal may have lost at 300 K. Another order, even of nearly the same energy, can halve or double a heavy mass.", "The remaining notes are on the crystal's structure and ground state.", "r²SCAN can choose the wrong magnetic order, or give one to a crystal that really has none."], "caution": "Some of these results are doubtful; see the notes after them.", "values": {"electron_mass_mₑ": 7.8, "electron_masses_by_direction_mₑ": {"at 18° from the normal to the ac plane": 5.8, "at 11° from [111]": 7.2, "at 24° from the normal to the bc plane": 14}, "electron_density_of_states_mass_mₑ": 6.7, "effective_density_of_conduction_states_at_300_K_per_cm3": 4.3e+20, "distance_to_the_next_conduction_band_of_its_spin_eV": 0.01, "hole_mass_mₑ": 2.0, "hole_masses_by_direction_mₑ": {"at 17° from the normal to the bc plane": 1.6, "at 5° from [111]": 2.0, "at 26° from [01−1]": 2.4}, "hole_density_of_states_mass_mₑ": 4.8, "effective_density_of_valence_states_at_300_K_per_cm3": 2.6e+20, "distance_to_the_next_valence_band_of_its_spin_eV": 0.0}, "structure": {"cell": {"a": 5.577, "b": 6.621, "c": 10.332, "alpha": 78.94, "beta": 74.38, "gamma": 65.37}, "sites": [["Ni", "1a", 0, 0, 0], ["Ni", "1a", 0.0367, 0.4561, 0.4827], ["Ga", "1a", 0.492, 0.2332, 0.7416], ["Ga", "1a", 0.5409, 0.7187, 0.2406], ["Ga", "1a", 0.7528, 0.6116, 0.8648], ["Ga", "1a", 0.7778, 0.0903, 0.3691], ["Se", "1a", 0.1267, 0.5584, 0.6706], ["Se", "1a", 0.1609, 0.0415, 0.182], ["Se", "1a", 0.3608, 0.9159, 0.8021], ["Se", "1a", 0.4077, 0.4042, 0.2919], ["Se", "1a", 0.6178, 0.2955, 0.9326], ["Se", "1a", 0.6416, 0.7773, 0.441], ["Se", "1a", 0.8926, 0.155, 0.5627], ["Se", "1a", 0.9158, 0.6606, 0.0479]], "relaxed_in": "r²SCAN", "starting_structure": "a calculated one from the Alexandria database"}, "ground_state": {"method": "r²SCAN", "program": "dft", "energy_above_hull_meV_per_atom": 49, "magnetic_order": "antiferromagnetic", "kind_of_order_is_decided_in_this_method": false}, "notes_on_the_results": {"notes": ["The gap of these bands, 0.79 eV, is well under HSE06's, 1.89, but HSE06 can overstate the gaps of such compounds, so either may be the nearer.", "The magnetic cell is twice as large as the crystal's primitive cell. That folds the bands, so the next band can be the same one, brought from another wavevector.", "The remaining notes are on the crystal's structure and ground state.", "The crystal's relaxation began in space group I-4 with 7 atoms in the primitive cell, and didn't keep that symmetry.", "The crystal lies 49 meV per atom above another structure of this formula, one from our own calculations in space group P-3m1.", "The magnetic order is undecided, since the lowest states are too close to rank with confidence.", "The gap depends on the order: in r²SCAN and on the same k-points, another state, with a net moment of 2.0 μB per formula unit, has a gap that is 0.14 eV narrower.", "Without a U, the gap in r²SCAN of a compound with moments on an open d shell can be several times too narrow."], "on_the_method": {"known_error": "We have no test on magnets or on bands as narrow as its electrons', whose masses depend strongly on the functional, and whose real carriers often hop as small polarons."}}, "run_times": {"this_property": ["r²SCAN single point with band energies, 6 runs (28 atoms, 128 k-points, spin-polarised): from 1.7 min (bands at 50 k-points) to 15 min (bands at 320 k-points) on 16 vCPUs, summing to 35 min.", "BoltzTraP2, band interpolation and Boltzmann transport (28 atoms, 18 bands, 595 irreducible k-points): 9 s on 4 vCPUs (AMD EPYC).", "Together these used 9.4 vCPU-hours."]}}